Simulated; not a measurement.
{"formula": "Sr2Pt3GeSi4", "space_group": "P-4m2", "property": "optical response and colour of a metal", "method": {"name": "r²SCAN", "program": "dft", "known_error": "In our tests on 21 metals, its reflectance near 633 nm missed the measured one by 4 percentage points in the median, but by 19 to 28 in copper, TiN and AuAl₂, and in an earlier test by 38 in VN."}, "notes": ["The spectrum is that of independent particles, without local fields or spin–orbit coupling. The free electrons' damping isn't calculated, but taken as 0.1 eV. The transitions between bands are smeared by 0.1 eV, and their lifetimes, which would smooth peaks and dips, are left out.", "A reflectance is a flat surface's at normal incidence, and the colour is that of its mirror reflection in daylight. They and ε are means over polarisations. The film is free-standing and has that mean ε, and the sunlight is AM1.5G. The sphere is far smaller than the wavelength, and a value for a range is a mean over photon energy.", "The lowest plasmon is taken as the first energy at which ε₁ rises through zero with an ε₂ under 2, or under 5 if that zero is sharp. The strongest peak of energy loss can lie far higher. Over 8 eV ε₁ often grazes zero, so the plasmon can be many eV wide, and another zero could have counted. Its energy hasn't been tested against measurement."], "values": {"unscreened_plasma_energy_of_free_electrons_eV": 4.71, "least_unscreened_plasma_energy_over_polarisations_eV": 2.18, "polarisation_of_plasmon_and_onset": "across c", "lowest_plasmon_eV": 16.04, "interband_onset_eV": null, "reflectance_percent": {"450 nm": 48, "550 nm": 57, "633 nm": 61, "650 nm": 62}, "permittivity_at_633_nm": {"ε1": -7.8, "ε2": 16}, "interband_ε2": {"0.5 eV": 87, "0.75 eV": 44, "1 eV": 26, "1.25 eV": 24, "1.5 eV": 25, "2 eV": 15, "3 eV": 7.6, "5 eV": 7.8}, "plasmonic_quality_−ε1/ε2_at_633_nm": 0.47, "colour_CIELAB": {"L*": 80, "a*": 1, "b*": 9, "C*": 9}, "sunlight_absorbed_by_an_opaque_piece_percent": 38, "daylight_through_a_10_nm_film_percent": 32, "width_of_hyperbolic_range_eV": 0.0, "absorption_of_a_small_sphere_in_water_um2_per_um3": {"400 to 700 nm": 23, "700 to 1350 nm": 5.3}, "mean_interband_ε2_from_800_to_2500_nm": 36}, "structure": {"cell": {"a": 4.322, "c": 9.971}, "sites": [["Sr", "2g", 0, 0.5, 0.253], ["Pt", "1a", 0, 0, 0], ["Pt", "2g", 0, 0.5, 0.6185], ["Ge", "1b", 0.5, 0.5, 0], ["Si", "1c", 0.5, 0.5, 0.5], ["Si", "1d", 0, 0, 0.5], ["Si", "2g", 0, 0.5, 0.8637]], "relaxed_in": "r²SCAN", "starting_structure": "a calculated one from the Alexandria database"}, "ground_state": {"method": "r²SCAN", "program": "dft", "energy_above_hull_meV_per_atom": 40, "magnetic_order": "none"}, "notes_on_the_results": {"notes": ["The free electrons' plasma energy is 4.71 eV (5.6 across c and 2.2 along c). The plasmon is given for light polarised across c, where the crystal conducts best. That polarisation's ε₁ first rises through zero at 3.21 eV, but with an ε₂ of 8.0 that is too damped to count as a plasmon. The lowest zero that is sharp, or has little loss, is the plasmon at 16.04 eV.", "Up to 8 eV, the mean ε₂ of the transitions between bands has a local peak of 9.5 at 3.6 eV. For light polarised across c, the ε₂ of the transitions between bands is already over 1 at 0.3 eV, the lowest energy that is looked at, so no onset is given. A clear window, in which it stays under 1 just above the plasmon, is looked for only where the plasmon lies under 5 eV.", "At 633 nm, by axis, ε is −10 + 17i across c and −3.4 + 16i along c. Depending on the polarisation, it reflects 65% across c and 54% along c, a contrast of 10 points by the unrounded values.", "The absorption of a small sphere of it in water has no strong, clear peak between 0.5 and 5 eV, but rises to 55 μm² per μm³ by 5 eV. The sphere's plasmon needs ε₁ near −3.5 and a small ε₂.", "From 3.56 eV to 4.95 eV, ε₁ is negative for one polarisation and positive for another, and that is the widest of several such stretches. But to count as hyperbolic it has to be larger in size than ε₂ in both, and no such range is 0.05 eV wide. Within that stretch it comes nearest at 4.76 eV, where ε is −0.57 + 7.3i across c and 1.3 + 8.7i along c."]}, "run_times": {"this_property": ["r²SCAN single point with independent-particle optics (10 atoms, 294 k-points, 147-point k-mesh for the optics, 134 bands, k·p interpolation between the k-points): 74 s on 4 vCPUs (AMD EPYC)."]}}